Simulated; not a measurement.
{"formula": "AlMoO3", "space_group": "P2_1/m", "property": "Raman spectrum", "method": {"name": "harmonic modes at Γ, from force constants by displacements in r²SCAN+U, and Raman tensors by perturbation theory in PBEsol, with Placzek's formula for a powder's areas at 532 nm and 300 K, off resonance", "program": "Our DFT code, with our own scripts for the modes, their symmetries and their areas", "known_error": "In our tests on 11 magnets with a gap, ten of them with a U, half of 62 measured Raman lines were met within 1.2%, and nine in ten within 3.8%."}, "notes": ["Strongest means of largest area. Widths aren't calculated, and a narrow line may stand taller.", "At third order our DFT code takes a magnet only in a GGA without a U, whose gap is usually far too narrow, and the response may then be several times too large. So the lines' areas, the permittivity and any longitudinal frequency are unsettled, and nothing that rests on them counts as a value.", "Only a few kinds of bond are examined in naming a mode's motion, so it may also stretch others.", "Scattering by magnons is left out.", "The remaining notes are on the crystal's structure and ground state.", "In r²SCAN+U, our DFT code puts Mo₂O₃, of which our lists have no measured sample, 0.2 eV per Mo below a mixture of Mo and MoO₂, with the metal at its fitted energy. VASP, whose U acts on other orbitals, puts it 0.1 eV above. So the energy of a reaction in which trivalent Mo changes its valence is unsure by a few tenths of an eV per Mo, which can bear on the energy above the hull.", "The gap in r²SCAN+U may be too narrow, but a U on Mo or W can also open a gap in a crystal that is really a metal.", "r²SCAN+U can choose the wrong magnetic order, or give one to a crystal that really has none."], "caution": "Some of these results are doubtful; see the notes after them.", "structure": {"cell": {"a": 5.122, "b": 3.305, "c": 7.214, "beta": 102.64}, "sites": [["Al", "2e", -0.0018, 0.25, 0.1674], ["Mo", "2e", 0.5034, 0.25, 0.6748], ["O", "2e", 0.261, 0.25, 0.391], ["O", "2e", 0.6933, 0.25, 0.2356], ["O", "2e", 0.8741, 0.25, 0.891]], "relaxed_in": "r²SCAN+U (U = 2.7 eV on Mo)", "starting_structure": "a calculated one from the Alexandria database"}, "values": {"lines_allowed_by_symmetry": 15, "strongest_line_cm-1": null, "strongest_line_percent_of_area": null, "strongest_line_efficiency_1e-9_per_cm_per_sr": null, "total_efficiency_1e-9_per_cm_per_sr": null, "lines": [{"frequency_cm-1": 99, "symmetry": "Ag", "area_percent_of_strongest": null, "kinetic_energy_and_motion": "Mo 59%, O 29%"}, {"frequency_cm-1": 125, "symmetry": "Bg", "area_percent_of_strongest": null, "kinetic_energy_and_motion": "Mo 77%, O 20%"}, {"frequency_cm-1": 181, "symmetry": "Ag", "area_percent_of_strongest": null, "kinetic_energy_and_motion": "Mo 73%, O 26%"}, {"frequency_cm-1": 273, "symmetry": "Ag", "area_percent_of_strongest": null, "kinetic_energy_and_motion": "O 57%, Mo 39%"}, {"frequency_cm-1": 335, "symmetry": "Bg", "area_percent_of_strongest": null, "kinetic_energy_and_motion": "Al 73%, O 18%"}, {"frequency_cm-1": 335, "symmetry": "Ag", "area_percent_of_strongest": null, "kinetic_energy_and_motion": "O 65%, Al 30%"}, {"frequency_cm-1": 386, "symmetry": "Ag", "area_percent_of_strongest": null, "kinetic_energy_and_motion": "O 64%, Al 35%"}, {"frequency_cm-1": 442, "symmetry": "Ag", "area_percent_of_strongest": null, "kinetic_energy_and_motion": "O 45%, Al 35%, Mo 21%"}, {"frequency_cm-1": 447, "symmetry": "Bg", "area_percent_of_strongest": null, "kinetic_energy_and_motion": "O 81%"}, {"frequency_cm-1": 472, "symmetry": "Bg", "area_percent_of_strongest": null, "kinetic_energy_and_motion": "O 94%"}, {"frequency_cm-1": 508, "symmetry": "Ag", "area_percent_of_strongest": null, "kinetic_energy_and_motion": "O 58%, Al 41%"}, {"frequency_cm-1": 629, "symmetry": "Ag", "area_percent_of_strongest": null, "kinetic_energy_and_motion": "O 84%, Al 16%; stretches Al–O"}, {"frequency_cm-1": 669, "symmetry": "Ag", "area_percent_of_strongest": null, "kinetic_energy_and_motion": "O 98%; stretches Al–O"}, {"frequency_cm-1": 694, "symmetry": "Bg", "area_percent_of_strongest": null, "kinetic_energy_and_motion": "O 87%; stretches Al–O"}, {"frequency_cm-1": 828, "symmetry": "Ag", "area_percent_of_strongest": null, "kinetic_energy_and_motion": "O 75%, Al 24%; stretches Al–O"}], "optical_modes_by_where_symmetry_allows_them": {"Raman": "10Ag + 5Bg", "infrared": "4Au + 8Bu"}, "mean_electronic_permittivity_in_PBEsol": null}, "ground_state": {"method": "r²SCAN+U", "program": "our DFT code", "energy_above_hull_meV_per_atom": 89, "magnetic_order": "antiferromagnetic"}, "notes_on_the_results": {"notes": ["By the unsettled areas, the line of largest area, at 181 cm⁻¹ and of symmetry Ag, has an efficiency of 7548 × 10⁻⁹ per cm and steradian, and 43% of the area of all the lines. Together, they have 17441 × 10⁻⁹ per cm and steradian.", "In the vibration at 181 cm⁻¹, with the largest move of an atom taken as 0.1 Å, the first-order changes of length include −0.01 to +0.02 Å for Al–O (1.74 to 1.96 Å long, and changing most at 1.96) and −0.03 to +0.05 Å for Mo–O (2.11 to 2.18 Å long, and changing most at 2.15).", "For the three strongest lines by the unsettled areas, the sites with at least 15% of the kinetic energy are: Mo (73%) and O2 (22%) in the Ag line at 181 cm⁻¹; O2 (52%) and Mo (39%) in the Ag line at 273 cm⁻¹; O2 (66%) and Al (24%) in the Ag line at 828 cm⁻¹. An element's sites are numbered in the structure's order.", "With a least direct gap of only 0.72 eV in PBEsol, the Raman strengths are rough, and in our test a gap of 1.2 eV gave ZnO the wrong strongest line. They grow fast as a gap narrows, so any error in the gap shows in them, and a laser of 2.33 eV that is near the real gap, or above it, gives other strengths, by resonance.", "A separate calculation of its harmonic spectrum, by frozen waves, found no imaginary mode at its own wavevectors.", "The remaining notes are on the crystal's structure and ground state.", "A U works against bonds between atoms of Mo or W, and favours moments in their place. In this crystal, atoms of Mo or W have moments, and their polyhedra share edges or faces. Not all such neighbours really bond. But if these do, their moments, their couplings and the gap may be false, and a form with shorter bonds may be more stable. An oxide may also seem much more stable than it is: of 36 with such moments, the U lowered the energy above the hull in 28, and by over 100 meV per atom in 11."]}, "run_times": {"this_property": ["Our DFT code, r²SCAN+U finite-difference Γ-point phonons with their ground state (20 atoms, 48 k-points, spin-polarised): 1.9 min on 16 vCPUs (AMD EPYC).", "Our DFT code, PBEsol single point (20 atoms, 48 k-points, spin-polarised): 11 s on 4 vCPUs (Intel Xeon).", "Our DFT code, PBEsol single point (20 atoms, 168 k-points, spin-polarised): 5 s on 16 vCPUs (AMD EPYC).", "Our DFT code, PBEsol DFPT Raman tensors and χ⁽²⁾ with their ground state (20 atoms, 70 k-points, 384-point k-mesh for the field's response in a reduced basis, spin-polarised): 40 min on 16 vCPUs (AMD EPYC).", "Our DFT code, PBEsol single point with band energies, 2 runs (20 atoms, 168 k-points, spin-polarised): 11 s (bands at 36 k-points) and 19 s (bands at 163 k-points) on 16 vCPUs (AMD EPYC).", "Together these used 11 vCPU-hours."]}}